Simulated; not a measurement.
{"formula": "YMnCrO5", "space_group": "P2_1/c", "property": "orbital make-up of the electronic states", "method": {"name": "r²SCAN+U (U = 1.7 eV on Mn and 1 eV on Cr), with Löwdin's projections of the states", "program": "our DFT code", "known_error": "In our tests on eleven compounds of Cr to Ni, VASP's U, which acts on other orbitals than our DFT code's, gave the d states 1 to 9 points more of the valence edge, in one made the lowest empty state another band's, and moved the d states' centre up by up to 0.4 eV and the anion's p down by up to 0.6 in the five where those were compared, while another choice of orbitals often changes a share by 10 to 60% of itself."}, "notes": ["Our DFT code projects the states on free atoms' orbitals, made orthogonal by Löwdin's method, and our own script averages over energy, so counts and shares are approximate.", "A shell's centre is the mean energy of the middle 80% of its filled states, over all its element's atoms, and its marks are the means around their 10% and 90% points. Its count includes its share of the bonds, so a formally empty shell has one too.", "What a shell has below the lowest energy that is counted, as in the 2s bands of N, O and F, is left out, so its count can be short.", "Energies are from the valence-band top, and states are counted down to −12 eV. A shell may have gaps between its marks, so its centre is a mean and needn't be a level. Weight in a distant band can pull a mark far out, and the centre too.", "The U lowers the filled states of the shell that it acts on and raises the empty ones, so these figures depend on its size.", "The shares of the highest filled and the lowest empty state are means over any states that are degenerate with them. Those within 0.3 eV can differ, since a flatter band nearby can outweigh that state.", "The rest of the states lies in shells that aren't named, such as most elements' outer s, or in no orbital, as between the atoms. Most metals' empty p shells aren't projected on, so their neighbours' counts and shares take in part of that weight.", "The d shell of Y is wide enough to take in part of the neighbours' states, so its weight in the filled states can be too high.", "The remaining notes are on the crystal's structure and ground state.", "In our tests on oxides, the gap in r²SCAN with a U missed measured ones by 0.5 eV on average, and was about as often too wide as too narrow.", "r²SCAN+U can choose the wrong magnetic order, or give one to a crystal that really has none.", "With a U, an order of the d orbitals can distort a crystal far more than it really does."], "caution": "The crystal's structure or ground state is in some doubt; see the notes after the results.", "structure": {"cell": {"a": 5.737, "b": 7.218, "c": 8.495, "beta": 90.14}, "sites": [["Y", "4e", 0.0026, 0.1356, 0.1728], ["Mn", "4e", 0.4967, 0.0913, 0.8497], ["Cr", "4e", 0.2535, 0.5054, 0.9967], ["O", "4e", 0.007, 0.1659, 0.4456], ["O", "4e", 0.241, 0.1093, 0.7081], ["O", "4e", 0.244, 0.6103, 0.7933], ["O", "4e", 0.2753, 0.5012, 0.5008], ["O", "4e", 0.4922, 0.6449, 0.0789]], "relaxed_in": "r²SCAN+U (U = 1.7 eV on Mn and 1 eV on Cr)", "starting_structure": "a calculated one from the Materials Project"}, "values": {"filled_shells": {"Y 4d": {"electrons_per_atom": 1.1, "centre_eV": -3.92, "lower_mark_eV": -5.8, "upper_mark_eV": -1.9}, "Mn 3d": {"electrons_per_atom": 4.9, "centre_eV": -3.95, "lower_mark_eV": -6.1, "upper_mark_eV": -1.4}, "Cr 3d": {"electrons_per_atom": 4.0, "centre_eV": -3.24, "lower_mark_eV": -5.9, "upper_mark_eV": -0.5}, "O 2p": {"electrons_per_atom": 4.9, "centre_eV": -3.55, "lower_mark_eV": -5.7, "upper_mark_eV": -1.5}}, "shares_within_0.3_eV_of_the_valence_band_top_percent": {"O 2p": 46, "Cr 3d": 32, "Mn 3d": 17, "Y 4d": 1, "the rest": 5}, "shares_within_0.3_eV_of_the_conduction_band_bottom_percent": {"Cr 3d": 49, "O 2p": 40, "Mn 3d": 5, "Y 4d": 1, "the rest": 5}, "shares_of_the_highest_filled_state_percent": {"O 2p": 46, "Cr 3d": 33, "Mn 3d": 16, "Y 4d": 1, "the rest": 4}, "shares_of_the_lowest_empty_state_percent": {"Cr 3d": 50, "O 2p": 35, "Mn 3d": 6, "Y 4d": 1, "the rest": 8}, "other_spins_edge_below_the_valence_band_top_eV": 1.35, "other_spins_edge_above_the_conduction_band_bottom_eV": 2.13, "top_and_bottom_have_opposite_spins": false}, "ground_state": {"method": "r²SCAN+U", "program": "our DFT code", "energy_above_hull_meV_per_atom": 32, "magnetic_order": "ferromagnetic"}, "notes_on_the_results": {"notes": ["The remaining notes are on the crystal's structure and ground state.", "The crystal's relaxation began in space group Pbam with 32 atoms in the primitive cell, and didn't keep that symmetry.", "The electrons with a U may settle in several states, and this is the lowest that a search found in this cell."]}, "run_times": {"this_property": ["Our DFT code, r²SCAN+U single point with density of states (32 atoms, 80 k-points, 560-point k-mesh for the density of states, spin-polarised): 5.0 min on 16 vCPUs (AMD EPYC)."]}}